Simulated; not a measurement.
{"formula": "CsNaTl2Br8", "space_group": "I-4", "property": "spin–orbit splittings at the band edges", "method": {"name": "r²SCAN with spin–orbit coupling", "program": "dft", "known_error": "In our tests on 11 semiconductors with no atom heavier than tellurium, r²SCAN's split-off energies were typically 5% under the measured ones (in Carrier and Wei, arXiv:cond-mat/0403409), while its gaps are usually too narrow, and its spin splittings have had only one test against measurement (Sakano et al., arXiv:1205.3005)."}, "notes": ["The bands, and so the gap, were made self-consistent with spin–orbit coupling, with no atom moved.", "The remaining notes are on the crystal's structure and ground state.", "The gap of a halide in r²SCAN+rVV10 is typically 25 to 35% too narrow, by our tests."], "structure": {"cell": {"a": 7.219, "c": 16.51}, "sites": [["Cs", "2a", 0, 0, 0], ["Na", "2c", 0, 0.5, 0.25], ["Tl", "2b", 0, 0, 0.5], ["Tl", "2d", 0, 0.5, 0.75], ["Br", "8g", 0.1565, 0.2433, 0.4059], ["Br", "8g", 0.1809, 0.7584, 0.8273]], "relaxed_in": "r²SCAN+rVV10", "starting_structure": "a calculated one from the Alexandria database"}, "values": {"r²SCAN_gap_without_the_coupling_eV": 1.92, "r²SCAN_gap_with_the_coupling_eV": 1.84, "valence_top_at": "Γ", "conduction_bottom_at": "Γ", "valence_spin_splitting_meV": 0, "valence_spin_splitting_coefficient_α_eV_Å": "under 0.05", "conduction_spin_splitting_meV": 0, "conduction_spin_splitting_coefficient_α_eV_Å": "under 0.05"}, "ground_state": {"method": "r²SCAN+rVV10", "program": "dft", "energy_above_hull_meV_per_atom": 47, "magnetic_order": "none"}, "notes_on_the_results": {"notes": ["Without the coupling, neither edge is a threefold level that lies clear of the other bands, so no split-off energy is given.", "Spins at the valence edge: the band's two branches lie within 1 meV of each other. Near Γ they have no splitting that is linear in k, or one with a coefficient under 0.05 eV Å. The fit gives about 0.026, which is too small to be resolved here.", "Spins at the conduction edge: the band's two branches lie within 1 meV of each other. Near Γ they have no splitting that is linear in k, or one with a coefficient under 0.05 eV Å. The fit gives about 0.011, which is too small to be resolved here."]}, "run_times": {"this_property": ["r²SCAN single point, 2 runs (12 atoms): 15 s (32 k-points) and 28 s (5×5×5 k-mesh) on 4 vCPUs (Intel Xeon).", "r²SCAN single point with band energies, 2 runs (12 atoms, 32 k-points): 14 s (bands at 3 k-points) and 29 s (bands at 24 k-points) on 4 vCPUs (Intel Xeon).", "r²SCAN+SOC single point with band energies (12 atoms, 32 k-points, with a search for the band edges over many further k-points): 82 s on 16 vCPUs (Intel Xeon).", "Together these used 28 vCPU-minutes."]}}